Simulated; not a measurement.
{"formula": "Rb3OBr", "space_group": "Pm-3m", "property": "Seebeck coefficient against doping and temperature", "of": {"carriers": "electrons"}, "method": {"name": "Boltzmann equation at a constant relaxation time, on HSE06's bands with spin–orbit coupling, as our own script fitted them to its levels and r²SCAN's", "program": "The DFT code and BoltzTraP2 26.3.1", "known_error": "In our tests on 16 doped crystals with gaps under 1 eV in r²SCAN, it missed 66 measured coefficients by 20 μV/K in the median, and nine in ten by under 70."}, "notes": ["BoltzTraP2 interpolated the bands from 191 k-points that symmetry leaves distinct, and misses further points near the edges by about 1 meV.", "Each mass is that of one parabolic band with as many electrons and the same conductivity or Seebeck coefficient.", "While one sign of carrier conducts, the coefficient depends on how the relaxation time changes with energy, and not on its length. The second set of values has scattering in proportion to the density of states, which in doped crystals missed measurements by more, nearly always falling short, and sometimes had the wrong sign.", "The highest power factor is sought among the dopings of 10¹⁷ to 10²¹ per cm³ that give the coefficient the carriers' own sign, and leave the Fermi level within 0.5 eV of the gap.", "Doping only moves the Fermi level in the static crystal's bands, which is crude at 10²¹ per cm³. Phonon drag and polarons are left out, and whether the crystal can be so doped or so heated isn't calculated.", "The remaining notes are on the crystal's structure and ground state.", "A real form can lie above another if it is made at high pressure or temperature. DFT can also misrank two forms, as r²SCAN puts rutile above anatase, and hcp Co above bcc."], "caution": "Some of these results are doubtful; see the notes after them.", "values": {"net_doping_per_cm3": [1e+18, 1e+19, 1e+20, 1e+21], "seebeck_coefficient_microvolt_per_K": {"300 K": [-368, -181, -53, null], "600 K": [-458, -264, -101, null], "900 K": [-512, -316, -139, null]}, "seebeck_coefficient_with_scattering_by_density_of_states_microvolt_per_K": {"300 K": [-318, -139, -32, null], "600 K": [-408, -217, -66, null], "900 K": [-460, -266, -97, null]}, "conductivity_over_relaxation_time_1e18_per_ohm_m_s": {"300 K": [0.073, 0.73, 6.8, null], "600 K": [0.071, 0.7, 6.7, null], "900 K": [0.069, 0.68, 6.5, null]}, "undoped_seebeck_coefficient_microvolt_per_K": {"900 K": -473}, "undoped_seebeck_coefficient_with_scattering_by_density_of_states_microvolt_per_K": {"900 K": -872}, "undoped_conductivity_over_relaxation_time_1e18_per_ohm_m_s": {"900 K": 0.00064}, "undoped_carriers_of_each_sign_per_cm3": {"900 K": 7300000000000000.0}, "fermi_level_above_the_conduction_band_bottom_eV": {"300 K": [-0.04, 0.03, 0.2, null], "600 K": [-0.15, -0.02, 0.19, null], "900 K": [-0.27, -0.08, 0.16, null]}, "conductivity_mass_in_electron_masses": {"300 K": [0.38, 0.39, 0.42, null], "600 K": [0.4, 0.4, 0.42, null], "900 K": [0.41, 0.41, 0.43, null]}, "seebeck_mass_in_electron_masses": {"300 K": [0.37, 0.38, 0.39, null], "600 K": [0.38, 0.38, 0.39, null], "900 K": [0.39, 0.39, 0.39, null]}, "highest_power_factor_over_relaxation_time_1e10_W_per_m_K2_s": {"300 K": 2.5, "600 K": 7.0, "900 K": 13}, "doping_at_that_power_factor_per_cm3": {"300 K": 2e+19, "600 K": 6e+19, "900 K": 1e+20}, "seebeck_coefficient_at_that_power_factor_microvolt_per_K": {"300 K": -135, "600 K": -135, "900 K": -134}, "gap_of_these_bands_eV": 1.61}, "structure": {"cell": {"a": 5.426}, "sites": [["Rb", "3c", 0, 0.5, 0.5], ["O", "1b", 0.5, 0.5, 0.5], ["Br", "1a", 0, 0, 0]], "relaxed_in": "r²SCAN+rVV10", "starting_structure": "a calculated one from the Materials Project"}, "ground_state": {"method": "r²SCAN+rVV10", "program": "dft", "energy_above_hull_meV_per_atom": 24, "magnetic_order": "none"}, "notes_on_the_results": {"notes": ["The bands are r²SCAN's, corrected by a fit to HSE06's own levels at 56 k-points. Near the edges the fit misses a point that is left out of it by about 1 meV, on average.", "The bands have a gap of 1.61 eV, against a gap of 0.83 eV in r²SCAN with spin–orbit coupling.", "Within 0.3 eV of their bottom, the conduction bands have minima at Γ (one valley).", "The undoped values hang on the gap, and the coefficient above all on the assumption that electrons and holes have the same relaxation time. At 900 K they hold only for a perfect crystal, since a real one's defects can outnumber so few carriers. At 900 K the coefficient can be tens of μV/K off, since the sums count no state over 18 kT from the Fermi level. At 300 and 600 K the gap is too wide for the sums to give them.", "A null Seebeck coefficient at one doping is where the Fermi level would lie over 0.5 eV beyond the gap, which wasn't calculated.", "The remaining notes are on the crystal's structure and ground state.", "The crystal lies 24 meV per atom above another structure of this formula, one built by analogy with a form of Rb₃OCl, in space group Pnma.", "At its size, the gap in r²SCAN+rVV10 is typically 20 to 40% too narrow, by our tests, and can be under half the real one."]}, "run_times": {"this_property": ["r²SCAN single point, 2 runs (5 atoms): 5 s (54 k-points) and 6 s (256 k-points) on 4 vCPUs (AMD EPYC).", "r²SCAN single point with band energies, 2 runs (5 atoms, 128 k-points): 6 s (bands at 2 k-points) and 8 s (bands at 48 k-points) on 4 vCPUs (AMD EPYC).", "r²SCAN+SOC single point with band energies, 3 runs (5 atoms, 108 k-points): from 7 s (bands at 8 k-points) to 9 s (bands at 29 k-points) on 4 vCPUs (AMD EPYC), summing to 25 s.", "r²SCAN+SOC single point with band energies, 2 runs (5 atoms, 108 k-points): 7 s (bands at 71 k-points) and 9 s (bands at 100 k-points) on 16 vCPUs (AMD EPYC).", "Gaussian-process model of a hybrid's correction to the bands, 3 runs: 1 to 2 s each on 4 vCPUs (AMD EPYC), summing to 5 s.", "HSE06+SOC single point with band energies, 2 runs (5 atoms, 54 k-points, light settings): 32 s (bands at 28 k-points) and 34 s (bands at 20 k-points) on 16 vCPUs (AMD EPYC).", "BoltzTraP2, band interpolation and Boltzmann transport (5 atoms, 4 bands, 191 irreducible k-points): 4 s on 4 vCPUs (AMD EPYC).", "BoltzTraP2, band interpolation and search for valleys (5 atoms, 4 bands, 191 irreducible k-points): 3 s on 4 vCPUs (AMD EPYC).", "Together these used 26 vCPU-minutes."]}}